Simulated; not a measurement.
{"formula": "Cs2ZnTiS4", "space_group": "Fddd", "property": "band gap", "method": {"name": "HSE06, without phonons or spin–orbit coupling, but for the values that name the coupling", "program": "dft", "known_error": "In our tests on 150 semiconductors to which it gave 1 to 4 eV, HSE06 missed the measured gap by 0.3 eV on average, and was up to about 1 eV too narrow in ionic ones."}, "values": {"band_gap_eV": 3.49, "gap_type": "direct", "valence_top_at": "Γ", "conduction_bottom_at": "Γ", "least_direct_gap_eV": 3.49, "band_gap_with_spin_orbit_eV": 3.49}, "structure": {"origin_choice": 2, "cell": {"a": 5.713, "b": 13.824, "c": 24.591}, "sites": [["Cs", "16g", 0.125, 0.125, 0.4478], ["Zn", "8a", 0.125, 0.125, 0.125], ["Ti", "8b", 0.125, 0.125, 0.625], ["S", "32h", 0.1146, 0.2822, 0.9265]], "relaxed_in": "r²SCAN+rVV10", "starting_structure": "a calculated one from the Alexandria database"}, "ground_state": {"method": "r²SCAN+rVV10", "program": "dft", "energy_above_hull_meV_per_atom": 0, "band_gap_eV": 2.67, "magnetic_order": "none"}, "notes_on_the_results": {"notes": ["Spin–orbit coupling doesn't change the gap in r²SCAN on this structure, and so is taken not to change HSE06's."]}, "run_times": {"this_property": ["HSE06 single point with band energies (16 atoms, 24 k-points, bands at 1 k-point): 16 s on 16 vCPUs (AMD EPYC).", "r²SCAN single point, 2 runs (16 atoms): 14 s (20 k-points) and 20 s (80 k-points) on 4 vCPUs (Intel Xeon).", "r²SCAN single point with band energies (16 atoms, 20 k-points, bands at 63 k-points): 13 s on 16 vCPUs (AMD EPYC).", "r²SCAN single point with band energies (16 atoms, 20 k-points, bands at 5 k-points): 12 s on 4 vCPUs (Intel Xeon).", "r²SCAN+SOC single point with band energies (16 atoms, 20 k-points, with a search for the band edges over many further k-points): 22 s on 16 vCPUs (Intel Xeon).", "Together these used 17 vCPU-minutes.", "Of these, the runs added for a study of the band edges with spin–orbit coupling (methods run: r²SCAN, r²SCAN+SOC) used 12 vCPU-minutes.", "A calculation may also rest on runs that weren't added for it."]}}